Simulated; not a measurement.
{"formula": "CaAgBi", "space_group": "P6_3/mmc", "property": "Seebeck coefficient against doping and temperature", "of": {"carriers": "electrons"}, "method": {"name": "Boltzmann equation at a constant relaxation time, on r²SCAN's bands with spin–orbit coupling and without rVV10", "program": "The DFT code and BoltzTraP2 26.3.1", "known_error": "In our tests on six undoped semimetals at 300 K, it had the wrong sign in four, and missed the measured coefficients by 9 to 177 μV/K. In later tests with the DFT code on ScAs and WSi₂, whose bands overlap by over 1 eV, it had the right signs, and missed their small coefficients by up to 7 μV/K. Our only test on a doped crystal whose bands overlap by over 0.1 eV in r²SCAN was Cu₃SbSe₄, which is really a semiconductor, and there it missed measured coefficients by up to 340 μV/K."}, "notes": ["BoltzTraP2 interpolated the bands from 460 k-points that symmetry leaves distinct, and misses further points near the edges by about 2 meV.", "Each mass is that of one parabolic band with as many electrons and the same conductivity or Seebeck coefficient. Those are of the electrons alone, and count the undoped crystal's own among them.", "The values without an axis are for grains of all orientations side by side.", "While one sign of carrier conducts, the coefficient depends on how the relaxation time changes with energy, and not on its length. The second set of values has scattering in proportion to the density of states, which in doped crystals missed measurements by more, nearly always falling short, and sometimes had the wrong sign. Among undoped semimetals it had the measured sign in CoSi, NbP, NbAs, TaAs and ScAs, but on r²SCAN's bands not in Fe₂VAl.", "Doping only moves the Fermi level in the static crystal's bands, which is crude at 10²¹ per cm³. Phonon drag and polarons are left out, and whether the crystal can be so doped or so heated isn't calculated.", "The remaining notes are on the crystal's structure and ground state.", "A real form can lie above another if it is made at high pressure or temperature. DFT can also misrank two forms, as r²SCAN puts rutile above anatase, and hcp Co above bcc."], "caution": "Some of these results are doubtful; see the notes after them.", "values": {"net_doping_per_cm3": [1e+18, 1e+19, 1e+20, 1e+21], "seebeck_coefficient_microvolt_per_K": {"300 K": [-39, -39, -39, -32], "600 K": [-60, -61, -65, -58], "900 K": [-72, -73, -81, -79]}, "seebeck_coefficient_with_scattering_by_density_of_states_microvolt_per_K": {"300 K": [0, -1, -10, -15], "600 K": [20, 19, 6, -25], "900 K": [21, 21, 13, -25]}, "seebeck_coefficient_by_axis_microvolt_per_K": {"a": {"300 K": [-42, -42, -42, -33], "600 K": [-65, -66, -69, -58], "900 K": [-79, -80, -87, -80]}, "c": {"300 K": [-18, -18, -21, -27], "600 K": [-24, -25, -34, -50], "900 K": [-22, -23, -36, -69]}}, "conductivity_over_relaxation_time_1e18_per_ohm_m_s": {"300 K": [34, 34, 40, 97], "600 K": [35, 36, 41, 97], "900 K": [39, 39, 43, 97]}, "conductivity_over_relaxation_time_by_axis_1e18_per_ohm_m_s": {"a": {"300 K": [44, 45, 53, 130], "600 K": [47, 47, 54, 130], "900 K": [51, 51, 57, 130]}, "c": {"300 K": [12, 12, 13, 27], "600 K": [13, 13, 14, 27], "900 K": [14, 14, 15, 27]}}, "undoped_seebeck_coefficient_microvolt_per_K": {"300 K": -39, "600 K": -60, "900 K": -72}, "undoped_seebeck_coefficient_with_scattering_by_density_of_states_microvolt_per_K": {"300 K": 0, "600 K": 20, "900 K": 21}, "undoped_seebeck_coefficient_by_axis_microvolt_per_K": {"a": {"300 K": -42, "600 K": -65, "900 K": -79}, "c": {"300 K": -18, "600 K": -23, "900 K": -21}}, "undoped_conductivity_over_relaxation_time_1e18_per_ohm_m_s": {"300 K": 34, "600 K": 35, "900 K": 39}, "undoped_conductivity_over_relaxation_time_by_axis_1e18_per_ohm_m_s": {"a": {"300 K": 44, "600 K": 47, "900 K": 51}, "c": {"300 K": 12, "600 K": 13, "900 K": 14}}, "undoped_carriers_of_each_sign_per_cm3": {"300 K": 1.6e+20, "600 K": 1.8e+20, "900 K": 2.1e+20}, "fermi_level_above_the_conduction_band_bottom_eV": {"300 K": [0.1, 0.1, 0.13, 0.32], "600 K": [0.09, 0.09, 0.12, 0.32], "900 K": [0.07, 0.07, 0.1, 0.3]}, "conductivity_mass_in_electron_masses": {"300 K": [0.28, 0.28, 0.29, 0.3], "600 K": [0.29, 0.29, 0.29, 0.31], "900 K": [0.3, 0.3, 0.3, 0.32]}, "seebeck_mass_in_electron_masses": {"300 K": [1.0, 1.0, 1.0, 1.2], "600 K": [1.1, 1.1, 1.1, 1.2], "900 K": [1.1, 1.1, 1.1, 1.2]}, "highest_power_factor_over_relaxation_time_1e10_W_per_m_K2_s": {"300 K": 9.9, "600 K": 32, "900 K": 61}, "doping_at_that_power_factor_per_cm3": {"300 K": 1e+21, "600 K": 1e+21, "900 K": 1e+21}, "seebeck_coefficient_at_that_power_factor_microvolt_per_K": {"300 K": -32, "600 K": -58, "900 K": -79}, "overlap_of_these_bands_eV": 0.3}, "structure": {"cell": {"a": 4.82, "c": 7.96}, "sites": [["Ca", "2a", 0, 0, 0], ["Ag", "2c", "1/3", "2/3", 0.25], ["Bi", "2d", "1/3", "2/3", 0.75]], "relaxed_in": "r²SCAN+rVV10", "starting_structure": "a calculated one from the Materials Project"}, "ground_state": {"method": "r²SCAN+rVV10", "program": "dft", "energy_above_hull_meV_per_atom": 44, "magnetic_order": "none"}, "notes_on_the_results": {"notes": ["The undoped crystal's own electrons and holes change the coefficient by 10 μV/K or more up to 10²⁰ per cm³ at 300 K, up to 10²¹ at 600 K and up to 10²¹ at 900 K, and the second set's often at heavier doping and lower temperature too. Those values hang on the overlap, and on giving electrons and holes the same relaxation time. r²SCAN can close a real gap. HSE06 gives these bands no gap.", "The bands have an overlap of 0.30 eV, against an overlap of 0.15 eV without spin–orbit coupling. A narrow gap or an overlap can change much with the method, and these results with it.", "Within 0.3 eV of their bottom, the conduction bands have minima at M (3 valleys) and at a point near k = (0, 0, 0.35) (2 valleys, 0.18 eV higher). Here k is in the reciprocal axes of the conventional cell. Valleys with a barrier of under 15 meV between them count as one.", "If the real crystal has a gap, even HSE06 may leave it too narrow or closed, since the structure was relaxed without one, which can move the bonds that set it.", "The undoped values hang on the overlap, and the coefficient above all on the assumption that electrons and holes have the same relaxation time. At 600 and 900 K the two sets disagree even in its sign, so the bands alone don't settle it.", "The highest power factor is sought among the dopings of 10¹⁷ to 10²¹ per cm³ that give the coefficient the carriers' own sign, and leave the Fermi level within 0.5 eV of the overlap. At 300, 600 and 900 K it is still rising at one of those limits. At 300, 600 and 900 K its coefficient is under 100 μV/K in size, so the carriers' own conduction of heat would leave a poor thermoelectric.", "The remaining notes are on the crystal's structure and ground state.", "The crystal lies 44 meV per atom above another structure of this formula, one from the Materials Project in space group P6_3mc.", "The ground state's bands, in r²SCAN+rVV10, touch or overlap only slightly, and that functional can close a real gap.", "Spin–orbit coupling takes the ground state's density of states at the Fermi level from 0.04 to 0.08 per eV per atom."]}, "run_times": {"this_property": ["r²SCAN single point, 2 runs (6 atoms): 7 s (75 k-points) and 12 s (700 k-points) on 4 vCPUs (Intel Xeon).", "r²SCAN single point with band energies, 3 runs (6 atoms, 320 k-points): from 9 s (bands at 15 k-points) to 18 s (bands at 138 k-points) on 4 vCPUs (Intel Xeon), summing to 39 s.", "r²SCAN single point with band energies (6 atoms, 320 k-points, bands at 358 k-points): 9 s on 16 vCPUs (AMD EPYC).", "r²SCAN+SOC single point with band energies, 4 runs (6 atoms, 486 k-points): from 15 s (bands at 30 k-points) to 28 s (bands at 241 k-points) on 16 vCPUs (AMD EPYC), summing to 92 s.", "BoltzTraP2, band interpolation and Boltzmann transport (6 atoms, 9 bands, 460 irreducible k-points): 21 s on 4 vCPUs (Intel Xeon).", "BoltzTraP2, band interpolation and search for valleys (6 atoms, 9 bands, 460 irreducible k-points): 16 s on 4 vCPUs (Intel Xeon).", "Together these used 33 vCPU-minutes."]}}